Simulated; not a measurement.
{"formula": "CrMoF6", "space_group": "R-3", "property": "magnetic ground state among collinear orders", "method": {"name": "r²SCAN+U (U = 1 eV on Cr and 2.7 eV on Mo)", "program": "dft", "known_error": "On oxides and halides with a U in our tests, it told rightly whether a magnet has a net moment or is an antiferromagnet in 158 of 184, missed measured ordered moments by 0.3 μB on average, and gave an order to 10 of 11 that really have none. Its competing phases and elements may have used one too. Put on one zero, their energies agreed within 0.13 meV per atom in nine of ten, but about one magnetic run in fifty ended in another state."}, "notes": ["The moments are spins alone, and a site's is that within a sphere whose radius is about 0.4 of its atom's shortest bond. That holds only a third to three quarters of a 4d or 5d ion's spin.", "The gap in r²SCAN+U may be too narrow, but a U on Mo or W can also open a gap in a crystal that is really a metal."], "caution": "Some of these results are doubtful; see the notes after them.", "values": {"magnetic_order": "ferrimagnetic", "kind_of_order_is_decided_in_this_method": true, "net_moment_μB_per_formula_unit": 0.0, "site_moments_μB": {"Cr": 2.38, "Mo": -1.75}, "list_of_orders": [{"order": "the ground state's order (spins opposed in all of the Cr–Mo pairs at 3.72 Å, none of the Mo–Mo pairs at 5.04 Å and none of the Cr–Cr pairs at 5.46 Å)", "energy_meV_per_magnetic_atom": -6.2}, {"order": "spins opposed in 5/6 of the Cr–Mo pairs at 3.72 Å, 1/3 of the Mo–Mo pairs at 5.04 Å and 1/3 of the Cr–Cr pairs at 5.46 Å", "energy_meV_per_magnetic_atom": -4.9}, {"order": "spins opposed in 2/3 of the Cr–Mo pairs at 3.72 Å, 2/3 of the Mo–Mo pairs at 5.04 Å and 2/3 of the Cr–Cr pairs at 5.46 Å", "energy_meV_per_magnetic_atom": -3.7}, {"order": "parallel spins", "energy_meV_per_magnetic_atom": 0}]}, "structure": {"cell": {"a": 5.067, "c": 13.883}, "sites": [["Cr", "3a", 0, 0, 0], ["Mo", "3b", 0, 0, 0.5], ["F", "18f", 0.0156, 0.3725, 0.7467]], "relaxed_in": "r²SCAN+U (U = 1 eV on Cr and 2.7 eV on Mo)", "starting_structure": "a calculated one from the Materials Project"}, "ground_state": {"method": "r²SCAN+U", "program": "dft", "energy_above_hull_meV_per_atom": 0}, "notes_on_the_results": {"notes": ["By their coarse meshes of k-points, the list's energies can be several meV off.", "The crystal's relaxation began in space group P-1 with 8 atoms in the primitive cell, and ended within 0.03 Å of the higher symmetry of space group R-3.", "Spins are opposed in all of the Cr–Mo pairs at 3.73 Å and in none of the Cr–Cr pairs at 5.07 Å.", "This is the lowest state found from 15 collinear starts. The list's distances and energies, per Cr or Mo atom, are from rougher runs with fewer k-points, on the structure relaxed from parallel spins. With the two compared states relaxed and with the full k-points, this state lies 7.8 meV per Cr or Mo atom below parallel spins. The list leaves out further states, from −3.0 up."]}}